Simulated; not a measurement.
{"formula": "Y4Al2O9", "space_group": "P2_1/c", "property": "dielectric response", "method": {"name": "r²SCAN perturbation theory, at 0 K", "program": "dft", "known_error": "In our tests against measurements, in r²SCAN, electronic permittivities of main-group and closed-shell compounds were typically 4% too high (65 crystals), and static ones under 20 were 4% off (85, mostly measured at room temperature)."}, "notes": ["The indices and the reflectance, at normal incidence, hold well below the gap and above the vibrations, and the polarisability is by Clausius and Mossotti's relation. A single permittivity is a mean over directions, and the single index and the reflectance follow from the mean electronic permittivity. The principal indices are listed lowest first, and the birefringence is their spread.", "Tensors have x along a and y in the plane of a and b, and a Born tensor is that of the atom at its site's listed position, with a row for each direction of the field. An element's sites are numbered in the structure's order.", "The listed frequencies are harmonic, at Γ and transverse, with each degenerate set given once. Stability away from Γ wasn't calculated.", "The remaining notes are on the crystal's structure and ground state.", "The gap in r²SCAN is typically 20 to 30% too narrow, by our tests."], "structure": {"cell": {"a": 7.347, "b": 10.415, "c": 11.135, "beta": 108.35}, "sites": [["Y", "4e", 0.0852, 0.117, 0.4117], ["Y", "4e", 0.2321, 0.6118, 0.7131], ["Y", "4e", 0.2764, 0.0941, 0.8051], ["Y", "4e", 0.4092, 0.6326, 0.0587], ["Al", "4e", 0.0883, 0.6801, 0.3842], ["Al", "4e", 0.4551, 0.1748, 0.1243], ["O", "4e", 0.0258, 0.5244, 0.3293], ["O", "4e", 0.0332, 0.2286, 0.7477], ["O", "4e", 0.1134, 0.7366, 0.5366], ["O", "4e", 0.1891, 0.0033, 0.6064], ["O", "4e", 0.3185, 0.7228, 0.3824], ["O", "4e", 0.3218, 0.2366, 0.9779], ["O", "4e", 0.3334, 0.0002, 0.3911], ["O", "4e", 0.4329, 0.0104, 0.1414], ["O", "4e", 0.4759, 0.2418, 0.7659]], "relaxed_in": "r²SCAN", "starting_structure": "a calculated one from the Materials Project"}, "values": {"static_permittivity": 13.2, "electronic_permittivity": 3.46, "ionic_permittivity": 9.79, "refractive_index": 1.86, "principal_refractive_indices": [1.841, 1.863, 1.872], "birefringence": 0.03, "reflectance_below_the_gap": 0.09, "electronic_polarisability_Å3_per_formula_unit": 21.7, "static_permittivity_tensor": [[14.2, 0, -0.1], [0, 12.4, 0], [-0.1, 0, 13.1]], "electronic_permittivity_tensor": [[3.5, 0, 0.02], [0, 3.47, 0], [0.02, 0, 3.4]], "born_charges_e": [{"site": "Y1", "mean": 3.66, "tensor": [[4.01, 0.06, 0.03], [0, 3.7, -0.28], [0.07, -0.35, 3.26]]}, {"site": "Y2", "mean": 3.72, "tensor": [[3.89, -0.07, -0.06], [-0.04, 3.68, -0.36], [-0.05, -0.43, 3.58]]}, {"site": "Y3", "mean": 3.76, "tensor": [[4.14, -0.07, 0.1], [-0.03, 3.81, 0.41], [0.13, 0.49, 3.34]]}, {"site": "Y4", "mean": 3.68, "tensor": [[3.75, 0.02, 0.09], [-0.03, 3.75, 0.21], [0.03, 0.22, 3.54]]}, {"site": "Al1", "mean": 2.58, "tensor": [[2.27, 0.13, 0.1], [0.2, 2.59, 0.24], [0.06, 0.33, 2.89]]}, {"site": "Al2", "mean": 2.58, "tensor": [[2.23, 0.15, -0.01], [0.23, 2.7, -0.19], [-0.03, -0.2, 2.8]]}, {"site": "O1", "mean": -2.15, "tensor": [[-2.27, -0.16, -0.14], [-0.15, -2.45, -0.25], [-0.12, -0.22, -1.72]]}, {"site": "O2", "mean": -2.19, "tensor": [[-2.25, 0.32, -0.23], [0.23, -2.3, -0.01], [-0.16, -0.08, -2.02]]}, {"site": "O3", "mean": -2.2, "tensor": [[-2.1, 0.24, 0.18], [0.16, -2.09, 0.11], [0.11, 0.1, -2.42]]}, {"site": "O4", "mean": -2.39, "tensor": [[-2.41, 0.05, 0.12], [0.03, -2.16, -0.17], [0.07, -0.09, -2.59]]}, {"site": "O5", "mean": -2.05, "tensor": [[-2.29, 0.01, -0.02], [0.02, -1.9, -0.15], [0, -0.19, -1.96]]}, {"site": "O6", "mean": -2.18, "tensor": [[-2.08, 0.28, -0.25], [0.21, -2.18, 0.07], [-0.18, 0.03, -2.26]]}, {"site": "O7", "mean": -2.45, "tensor": [[-2.42, -0.06, -0.16], [-0.04, -2.42, -0.2], [-0.12, -0.16, -2.51]]}, {"site": "O8", "mean": -2.18, "tensor": [[-2.36, -0.17, 0.08], [-0.16, -2.48, 0.31], [0.1, 0.29, -1.69]]}, {"site": "O9", "mean": -2.21, "tensor": [[-2.13, -0.28, 0.16], [-0.2, -2.27, -0.16], [0.09, -0.14, -2.24]]}], "infrared_active_frequencies_cm-1": [97, 105, 110, 115, 117, 125, 127, 131, 133, 139, 145, 148, 160, 166, 171, 171, 176, 179, 183, 194, 199, 215, 221, 222, 226, 234, 235, 239, 239, 260, 261, 264, 276, 278, 290, 293, 295, 307, 309, 312, 323, 324, 332, 337, 341, 345, 358, 364, 365, 369, 370, 384, 390, 396, 408, 409, 422, 424, 428, 442, 449, 454, 458, 483, 485, 492, 507, 525, 526, 542, 548, 578, 581, 700, 709, 740, 745, 763, 775, 783, 787, 806, 821, 855, 882, 909, 910], "permittivity_that_each_adds": [0.04, 0.02, 0.18, 0.03, 0.01, 0.04, 0.01, 0.56, 0.15, 0.12, 0.09, 0.03, 0.07, 0.03, 0.56, 0.0, 0.0, 0.56, 0.73, 0.0, 0.0, 0.01, 0.0, 0.0, 0.2, 0.48, 0.27, 0.94, 0.02, 0.01, 0.25, 0.03, 0.03, 0.4, 0.06, 0.29, 0.07, 0.07, 0.2, 0.3, 0.0, 0.72, 0.14, 0.33, 0.0, 0.0, 0.01, 0.01, 0.04, 0.03, 0.25, 0.02, 0.3, 0.06, 0.0, 0.07, 0.11, 0.02, 0.08, 0.01, 0.01, 0.03, 0.09, 0.01, 0.0, 0.0, 0.02, 0.0, 0.02, 0.05, 0.01, 0.0, 0.0, 0.09, 0.03, 0.0, 0.0, 0.13, 0.02, 0.04, 0.1, 0.0, 0.01, 0.01, 0.02, 0.03, 0.0], "other_optical_frequencies_cm-1": [87, 89, 95, 99, 108, 114, 119, 122, 128, 132, 135, 140, 153, 158, 164, 164, 173, 173, 179, 184, 189, 192, 203, 204, 213, 224, 226, 230, 234, 237, 246, 258, 259, 268, 269, 275, 277, 282, 300, 302, 313, 318, 320, 326, 340, 345, 349, 352, 360, 367, 370, 375, 379, 380, 394, 401, 406, 411, 417, 421, 421, 432, 437, 452, 462, 465, 480, 491, 500, 503, 523, 536, 552, 575, 579, 583, 705, 710, 737, 757, 766, 770, 781, 800, 811, 826, 829, 855, 909, 910], "highest_polar_longitudinal_frequency_cm-1": 926}, "measured": ["Measured on Y4Al2O9 (phase not stated): refractive index 1.76 (sputtered film, middle of transparent range).", "Measured on Y4Al2O9 (phase not stated): refractive index 1.76 (sputtered film, visible range)."], "ground_state": {"method": "r²SCAN", "program": "dft", "energy_above_hull_meV_per_atom": 22, "magnetic_order": "none"}, "notes_on_the_results": {"notes": ["Of the 9.79 that the ions add to the mean permittivity, 0.94 comes from the vibration at 239 cm⁻¹ (kinetic energy 52% O and 41% Y). The lowest vibration that adds 0.1 or more is at 110 cm⁻¹ (86% Y and 13% O), and adds 0.18. The polar vibrations' mean frequency, weighted by what each adds and taken over inverse squares, is 215 cm⁻¹.", "The lowest optical vibration's kinetic energy is 70% Y and 27% O, and the highest one's 86% O and 14% Al.", "The structure's symmetry forbids piezoelectricity."]}, "run_times": {"this_property": ["r²SCAN DFPT Γ-point phonons, permittivity and Born charges with their ground state (60 atoms, 12 k-points, further k-points of its own for the field's response): 6.9 min on 16 vCPUs (AMD EPYC)."]}}